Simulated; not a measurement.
{"formula": "La8Bi5Se", "space_group": "I-4", "property": "relaxed structure and formation energy", "method": {"name": "r²SCAN+rVV10", "program": "our DFT code"}, "notes": ["A learned potential took the relaxation's first steps, and DFT finished it. No distortion of lower symmetry was looked for, except any that an order of spins or orbitals brings, so the crystal may be unstable against one.", "The hull is built from a list of measured and predicted phases of these elements, in the same method. Most of those were relaxed by a learned potential and then loosely by DFT, which in a few left the potential's cell as it was.", "Without spin–orbit coupling, which lowers free atoms of Tl, Pb, Bi and Po, the cohesive energy is too high.", "The states at the Fermi level are averaged over about 0.1 eV.", "A label such as La1 counts that element's sites, in the structure's order.", "The formation energy is relative to double hcp La, rhombohedral Bi and trigonal Se.", "Our list of phases has no other structure of this formula, so none was compared."], "caution": "Some of these results are doubtful; see the notes after them.", "structure": {"cell": {"a": 9.679, "c": 9.808}, "sites": [["La", "8g", 0.0711, 0.3211, 0.9461], ["La", "8g", 0.0727, 0.196, 0.2974], ["Bi", "2a", 0, 0, 0], ["Bi", "8g", 0.118, 0.2451, 0.6246], ["Se", "2c", 0, 0.5, 0.25]], "relaxed_in": "r²SCAN+rVV10", "before_relaxation": {"source": "a calculated one from the Alexandria database", "space_group": "I-4", "cell": {"a": 9.721, "c": 9.857}, "sites": [["La", "8g", 0.0709, 0.3226, 0.9472], ["La", "8g", 0.0733, 0.1965, 0.2977], ["Bi", "2a", 0, 0, 0], ["Bi", "8g", 0.1181, 0.2447, 0.6255], ["Se", "2c", 0, 0.5, 0.25]]}}, "values": {"formation_energy_eV_per_atom": -1.223, "energy_above_hull_meV_per_atom": 60, "cohesive_energy_eV_per_atom": 4.74, "band_gap_eV": 0.0, "states_at_fermi_level_per_eV_per_atom": 0.96, "unenhanced_sommerfeld_coefficient_mJ_per_K2_per_mol_of_atoms": 2.26, "density_g_per_cm3": 8.08, "volume_Å3_per_atom": 32.82, "magnetic_order": "ferromagnetic", "kind_of_order_is_decided_in_this_method": false, "net_moment_μB_per_formula_unit": 2.29, "formation_energy_with_spin_orbit_eV_per_atom": -1.207, "band_gap_with_spin_orbit_eV": 0.0, "states_at_fermi_level_with_spin_orbit_per_eV_per_atom": 0.96, "dimensions_of_bonding": 3, "is_polar": false, "nearest_neighbours_Å": {"La–Se": 3.06, "La–Bi": 3.23}, "neighbours": {"La1": "5 Bi at 3.23 to 3.54 Å, 1 Se at 3.51 Å and 3 La (1 at 3.65, 1 at 3.73 and 1 at 3.75 Å)", "La2": "1 Se at 3.06 Å, 5 Bi at 3.26 to 3.55 Å and 2 La at 3.65 and 3.75 Å", "Bi1": "8 La (4 at 3.23 and 4 at 3.55 Å)", "Bi2": "8 La at 3.26 to 3.55 Å", "Se": "8 La (4 at 3.06 and 4 at 3.51 Å)"}, "lowest_mixture_of_other_formulas": [{"formula": "La2Bi", "space_group": "I4/mmm", "share_of_atoms": 0.429, "formation_energy_eV_per_atom": -0.93, "structure_is_from": "the Materials Project"}, {"formula": "LaBi", "space_group": "Fm-3m", "share_of_atoms": 0.429, "formation_energy_eV_per_atom": -1.305, "structure_is_from": "the Materials Project"}, {"formula": "LaSe", "space_group": "Fm-3m", "share_of_atoms": 0.143, "formation_energy_eV_per_atom": -2.274, "structure_is_from": "the Materials Project"}], "energy_above_that_mixture_meV_per_atom": 60}, "notes_on_the_results": {"notes": ["The values with spin–orbit coupling rest on a further run, with no atom moved and the spins started along c. All the others leave it out. In our tests on six compounds, our DFT code and VASP differed by 0.01 eV per atom on average in the coupling's effect on the formation energy. The coupling's change in the states at the Fermi level is only rough, above all near a band's edge, since its tetrahedra aren't corrected for the bands' curvature.", "The magnetic order is undecided, since the lowest states are too close to rank with confidence. DFT often gives a metal weak moments that the real one lacks, so this one's may not be real."], "on_the_method": {"known_error": "On compounds with a large volume per atom in our tests, it missed measured formation enthalpies by 0.06 eV per atom and volumes by 1.7% on average. Its competing phases and elements may have used any of our builds. Put on one zero, their energies agreed within 0.13 meV per atom in nine of ten, but about one magnetic run in fifty ended in another state."}}, "run_times": {"relaxation_and_ground_state": ["The learned potential PET-MAD, first guess at the structure, which DFT may not use (14 atoms): 12 s on 4 vCPUs (AMD EPYC).", "Our DFT code, r²SCAN+rVV10 single point, 2 runs (14 atoms): 34 s (72 k-points, light settings) and 67 s (3×3×3 k-mesh, spin-polarised) on 4 vCPUs (Intel Xeon).", "Our DFT code, r²SCAN+rVV10 single point, 9 runs: from 23 s (14 atoms, 192 k-points) to 2.5 min (14 atoms, 72 k-points, spin-polarised, light settings) on 16 vCPUs, summing to 9.3 min.", "Our DFT code, r²SCAN+rVV10 relaxation (14 atoms, 96 k-points, spin-polarised, 5 steps): 87 s on 16 vCPUs (Intel Xeon).", "Our DFT code, r²SCAN+rVV10 single point with band energies (14 atoms, 192 k-points, bands at 89 k-points, spin-polarised): 73 s on 16 vCPUs (AMD EPYC).", "Our DFT code, r²SCAN+rVV10 single point with density of states (14 atoms, 45 k-points, 360-point k-mesh for the density of states, spin-polarised): 30 s on 16 vCPUs (AMD EPYC).", "Our DFT code, r²SCAN+rVV10+SOC single point with density of states (14 atoms, 45 k-points, 360-point k-mesh for the density of states): 2.0 min on 16 vCPUs (AMD EPYC).", "Together these used 4.0 vCPU-hours."]}}